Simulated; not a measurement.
{"formula": "Mg3SnBr8", "space_group": "R-3m", "property": "orbital make-up of the electronic states", "method": {"name": "r²SCAN+rVV10, with Löwdin's projections of the states", "program": "our DFT code", "known_error": "In our tests on 61 crystals, our DFT code and VASP agreed within 0.05 eV on a centre and 1 point on a share nine times in ten, but another choice of orbitals often changes a share by 10 to 60% of itself, and typically moves a centre by 0.1 eV, or by 0.3 for an early metal's d and 0.7 for a metal's p."}, "notes": ["Our DFT code projects the states on free atoms' orbitals, made orthogonal by Löwdin's method, and our own script averages over energy, so counts and shares are approximate.", "A shell's centre is the mean energy of the middle 80% of its filled states, over all its element's atoms, and its marks are the means around their 10% and 90% points. Its count includes its share of the bonds, so a formally empty shell has one too.", "Energies are from the valence-band top, and states are counted down to −17 eV. A shell may have gaps between its marks, so its centre is a mean and needn't be a level. Weight in a distant band can pull a mark far out, and the centre too.", "The shares of the highest filled and the lowest empty state are means over any states that are degenerate with them. Those within 0.3 eV can differ, since a flatter band nearby can outweigh that state.", "The rest of the states lies in shells that aren't named, such as most elements' outer s, or in no orbital, as between the atoms. Most metals' empty p shells aren't projected on, so their neighbours' counts and shares take in part of that weight.", "These states are calculated without spin–orbit coupling, which would split Br 4p and Sn 5p.", "The remaining notes are on the crystal's structure and ground state.", "The gap of a halide in r²SCAN+rVV10 is typically 25 to 35% too narrow, by our tests."], "structure": {"cell": {"a": 7.956, "c": 18.833}, "sites": [["Mg", "9d", 0.5, 0, 0.5], ["Sn", "3b", 0, 0, 0.5], ["Br", "6c", 0, 0, 0.2458], ["Br", "18h", 0.1532, 0.8468, 0.0852]], "relaxed_in": "r²SCAN+rVV10", "starting_structure": "a calculated one from the Alexandria database"}, "values": {"filled_shells": {"Sn 5s": {"electrons_per_atom": 2.0, "centre_eV": -5.01, "lower_mark_eV": -7.8, "upper_mark_eV": -0.1}, "Sn 5p": {"electrons_per_atom": 1.5, "centre_eV": null, "lower_mark_eV": null, "upper_mark_eV": -2.6}, "Br 4p": {"electrons_per_atom": 5.6, "centre_eV": -2.95, "lower_mark_eV": -4.5, "upper_mark_eV": -1.9}}, "shares_within_0.3_eV_of_the_valence_band_top_percent": {"Br 4p": 68, "Sn 5s": 31, "the rest": 1}, "shares_within_0.3_eV_of_the_conduction_band_bottom_percent": {"Sn 5p": 73, "Br 4p": 15, "the rest": 12}, "shares_of_the_highest_filled_state_percent": {"Br 4p": 68, "Sn 5s": 30, "the rest": 1}, "shares_of_the_lowest_empty_state_percent": {"Sn 5p": 75, "Br 4p": 13, "the rest": 12}}, "ground_state": {"method": "r²SCAN+rVV10", "program": "our DFT code", "energy_above_hull_meV_per_atom": 41, "magnetic_order": "none"}, "notes_on_the_results": {"notes": ["Part of Sn 5p lies far down, among the s bands, which pull its lower mark down to −15.1 eV, and can pull its centre too, which comes out at −5.13 eV, so neither is given as a value.", "The remaining notes are on the crystal's structure and ground state.", "The crystal's relaxation began in space group C2/m with 12 atoms in the primitive cell, and ended within 0.03 Å of the higher symmetry of space group R-3m."]}, "run_times": {"this_property": ["Our DFT code, r²SCAN+rVV10 single point with density of states (12 atoms, 4×4×4 k-mesh, 9×9×9 k-mesh for the density of states): 34 s on 16 vCPUs (Intel Xeon)."]}}